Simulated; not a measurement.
{"formula": "DyCuS2", "space_group": "Pnma", "property": "relaxed structure and formation energy", "method": {"name": "r²SCAN", "program": "our DFT code", "known_error": "On compounds of trivalent lanthanides with 4f in the core in our tests, it missed measured volumes by 1.5% and five formation enthalpies by 0.1 eV per atom on average. Its competing phases and elements may have used one too. Put on one zero, their energies agreed within 0.13 meV per atom in nine of ten, but about one magnetic run in fifty ended in another state."}, "notes": ["A learned potential took the relaxation's first steps, and DFT finished it. No distortion of lower symmetry was looked for, except any that an order of spins or orbitals brings, so the crystal may be unstable against one.", "The hull is built from a list of measured and predicted phases of these elements, in the same method. Most of those were relaxed by a learned potential and then loosely by DFT, which in a few left the potential's cell as it was.", "A label such as S1 counts that element's sites, in the structure's order.", "Dy is calculated as trivalent, with its 4f electrons held in the core, so their moment and levels are left out. Its PAW file is pslibrary's, regenerated with an added f projector that was set by agreement with VASP.", "Holding 4f in the core leaves false steps in formation energy from one lanthanide to the next. The energy above the hull mostly cancels these steps. A frozen 4f shell overstates the lanthanides' contraction. In our r²SCAN tests against measured cells, insulators' volumes were typically 2% too large with Pr or Nd and 1 to 2% too small with Dy to Tm, against 0.5% too large with Y, La or Lu.", "r²SCAN puts Cu's and Ag's filled d levels too high, so such a compound's gap is typically 0.6 to 1.1 eV too narrow, and can close."], "values": {"formation_energy_eV_per_atom": -1.609, "energy_above_hull_meV_per_atom": 0, "band_gap_eV": 1.85, "gap_is_direct": false, "least_direct_gap_eV": 1.93, "density_g_per_cm3": 5.85, "volume_Å3_per_atom": 20.61, "magnetic_order_without_4f_moments": "none", "dimensions_of_bonding": 3, "is_polar": false, "nearest_neighbours_Å": {"Cu–S": 2.29, "Dy–S": 2.66}, "neighbours": {"Dy": "6 S at 2.66 to 2.80 Å and 3 Cu (2 at 3.30 and 1 at 3.34 Å) [DyS₆ octahedron, angles 86 to 96°]", "Cu": "4 S (1 at 2.29, 1 at 2.35 and 2 at 2.40 Å), 2 Cu at 2.76 Å and 3 Dy (2 at 3.30 and 1 at 3.34 Å) [CuS₄ tetrahedron]", "S1": "1 Cu at 2.29 Å and 3 Dy (2 at 2.66 and 1 at 2.71 Å)", "S2": "3 Cu (1 at 2.35 and 2 at 2.40 Å) and 3 Dy (1 at 2.79 and 2 at 2.80 Å)"}, "shortest_distances_of_other_pairs_Å": {"Dy–Dy": 3.94}, "lowest_mixture_of_other_formulas": [{"formula": "DyCu3S3", "space_group": "R-3", "share_of_atoms": 0.583, "formation_energy_eV_per_atom": -1.021, "structure_is_from": "the Materials Project"}, {"formula": "Dy2S3", "space_group": "Ia-3", "share_of_atoms": 0.417, "formation_energy_eV_per_atom": -2.412, "structure_is_by_analogy": true}], "energy_above_that_mixture_meV_per_atom": -8}, "measured": ["Measured at an unlisted temperature: a = 13.425 Å, b = 3.980 Å and c = 6.274 Å (Zeitschrift für Naturforschung B 62, 15, 2007; COD 7221516). The relaxed volume is 1.6% smaller. In the measured cell, the relaxed fractional coordinates put every atom within 0.15 Å of its measured place.", "Measured: volume 20.95 Å³/atom (diffraction)."], "structure": {"cell": {"a": 13.418, "b": 3.94, "c": 6.237}, "sites": [["Dy", "4c", 0.1341, 0.25, 0.0013], ["Cu", "4c", 0.4567, 0.25, 0.1241], ["S", "4c", 0.2973, 0.25, 0.2564], ["S", "4c", 0.4608, 0.25, 0.7466]], "relaxed_in": "r²SCAN", "before_relaxation": {"source": "a calculated one from the Materials Project", "space_group": "P2_12_12_1", "cell": {"a": 3.961, "b": 6.258, "c": 13.476}, "sites": [["Dy", "4a", 0.2423, 0.2483, 0.3669], ["Cu", "4a", 0.2269, 0.8739, 0.5475], ["S", "4a", 0.2396, 0.4973, 0.5386], ["S", "4a", 0.243, 0.0128, 0.7051]]}}, "notes_on_the_results": {"notes": ["The crystal's relaxation began in space group P2_12_12_1 with 16 atoms in the primitive cell, and ended within 0.03 Å of the higher symmetry of space group Pnma.", "Through its 6 S, Dy shares edges with 4 Dy and 3 Cu, and corners with 4 Dy (Dy–S–Dy 128°) and 6 Cu. Through its 4 S, Cu shares edges with 3 Dy and 2 Cu, and corners with 6 Dy and 2 Cu (Cu–S–Cu 110°).", "The formation energy is relative to hcp Dy (taken without spin, though weak 5d moments would lower that metal by about 20 meV per atom in r²SCAN with 4f frozen), fcc Cu and orthorhombic S₈.", "Another structure of this formula, one built by analogy with a form of TbCuS₂, in space group P2_1/c, lies 5 meV per atom below the crystal, which counts as a tie, and its volume is about 10% smaller.", "The relaxed crystal is itself among the listed phases, one from the Materials Project, and the Materials Project or the COD lists a sample in its space group.", "No moments survive from a start with parallel spins.", "The band gap is indirect, from Γ to a point near k = (0, 0, 0.3). The least direct gap lies at Γ. Here k is in the reciprocal axes of the conventional cell."]}, "run_times": {"relaxation_and_ground_state": ["The learned potential PET-OMat, first guess at the structure, which DFT may not use (16 atoms): 14 s on 4 vCPUs (AMD EPYC).", "Our DFT code, r²SCAN single point, 2 runs (16 atoms): 21 s (112 k-points) and 29 s (30 k-points, spin-polarised) on 4 vCPUs (AMD EPYC).", "Our DFT code, r²SCAN relaxation (16 atoms, 30 k-points, 7 steps): 37 s on 4 vCPUs (AMD EPYC).", "Our DFT code, r²SCAN single point with band energies (16 atoms, 30 k-points, bands at 57 k-points): 8 s on 16 vCPUs (AMD EPYC).", "Our DFT code, r²SCAN single point with band energies (16 atoms, 30 k-points, bands at 17 k-points): 14 s on 4 vCPUs (AMD EPYC).", "Together these used 9.8 vCPU-minutes."]}}